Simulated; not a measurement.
{"formula": "SrCa6Sn3N2", "space_group": "Cmmm", "property": "orbital make-up of the electronic states", "method": {"name": "r²SCAN, with Löwdin's projections of the states", "program": "our DFT code", "known_error": "In our tests on 61 crystals, our DFT code and VASP agreed within 0.05 eV on a centre and 1 point on a share nine times in ten, but another choice of orbitals often changes a share by 10 to 60% of itself, and typically moves a centre by 0.1 eV, or by 0.3 for an early metal's d and 0.7 for a metal's p."}, "notes": ["Our DFT code projects the states on free atoms' orbitals, made orthogonal by Löwdin's method, and our own script averages over energy, so counts and shares are approximate.", "A shell's centre is the mean energy of the middle 80% of its filled states, over all its element's atoms, and its marks are the means around their 10% and 90% points. Its count includes its share of the bonds, so a formally empty shell has one too.", "What a shell has below the lowest energy that is counted, as in the 2s bands of N, O and F, is left out, so its count can be short.", "Energies are from the Fermi level, and states are counted down to −12 eV, or −17 for Sn 5s. A shell may have gaps between its marks, so its centre is a mean and needn't be a level. Weight in a distant band can pull a mark far out, and the centre too.", "Densities of states are of both spins, and are converged to about 5%, except beside narrow peaks and in dips. Those at the Fermi level are averaged over about 0.1 eV, so beside a steep edge they take in its tail.", "The rest of the states lies in shells that aren't named, such as most elements' outer s, or in no orbital, as between the atoms. Most metals' empty p shells aren't projected on, so their neighbours' counts and shares take in part of that weight.", "The empty d shells of Sr and Ca are projected on for the shares, and not for the counts.", "The d shells of Sr and Ca are wide enough to take in part of the neighbours' states, so their weight at the Fermi level can be too high.", "These states are calculated without spin–orbit coupling, which would split Sn 5p."], "values": {"filled_shells": {"Sn 5s": {"electrons_per_atom": 1.7, "centre_eV": -7.18, "lower_mark_eV": -8.9, "upper_mark_eV": -5.1}, "Sn 5p": {"electrons_per_atom": 3.9, "centre_eV": -1.84, "lower_mark_eV": -3.8, "upper_mark_eV": -0.7}, "N 2p": {"electrons_per_atom": 4.9, "centre_eV": -2.13, "lower_mark_eV": -3.0, "upper_mark_eV": -1.5}}, "states_at_the_fermi_level_per_eV_per_atom": 0.12, "mean_states_per_eV_per_atom_in_ranges_from_the_fermi_level": {"−1.5 to 0 eV": 0.4, "−0.3 to 0 eV": 0.13, "0 to 0.3 eV": 0.15, "0 to 1.5 eV": 0.27}, "shares_at_the_fermi_level_percent": {"Sn 5p": 50, "Ca 3d": 28, "Sn 5s": 7, "N 2p": 4, "Sr 4d": 3, "the rest": 8}, "states_at_the_fermi_level_per_eV_per_atom_of_its_element": {"Sr 4d": 0.042, "Ca 3d": 0.069, "Sn 5s": 0.036, "Sn 5p": 0.24, "N 2p": 0.03}}, "structure": {"cell": {"a": 4.864, "b": 24.632, "c": 4.958}, "sites": [["Sr", "2a", 0, 0, 0], ["Ca", "4i", 0, 0.1993, 0], ["Ca", "4i", 0, 0.3991, 0], ["Ca", "4j", 0, 0.0974, 0.5], ["Sn", "2c", 0.5, 0, 0.5], ["Sn", "4j", 0, 0.2901, 0.5], ["N", "4i", 0, 0.1078, 0]], "relaxed_in": "r²SCAN", "starting_structure": "a calculated one from the Open Quantum Materials Database"}, "ground_state": {"method": "r²SCAN", "program": "our DFT code", "energy_above_hull_meV_per_atom": 13, "magnetic_order": "none"}, "notes_on_the_results": {"notes": ["Within 1.5 eV of the Fermi level the density of states, per eV and atom and averaged over about 0.1 eV, is highest (1.04) at the lower end of that range. Within 1.5 eV of the Fermi level it is lowest (0.11) at +0.05 eV."]}, "run_times": {"this_property": ["Our DFT code, r²SCAN single point with density of states, 2 runs (12 atoms, 448 k-points, 2,548-point k-mesh for the density of states): 56 to 58 s each on 16 vCPUs (AMD EPYC).", "Of these, the runs added for the analysis of the shells (methods run: r²SCAN) used 15 vCPU-minutes.", "Of these, the runs added for the analysis of the Fermi level (methods run: r²SCAN) used 15 vCPU-minutes.", "A calculation may also rest on runs that weren't added for it."]}}